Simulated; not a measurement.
{"material": "amorphous SiO₂/largely crystalline HfO₂ with an oxide layer of 75% Tb and 25% Sc", "family": "dipole layers between amorphous silica and largely crystalline hafnia", "design": {"dopant": "Sc", "codopant": "Tb", "share": 75}, "added_cations_1e14_per_cm2": {"Sc": 1.81, "Tb": 5.44}, "method": "Learned potentials made this structure. NEP89 quenched the two films, and PET-MAD relaxed them, and then, with every mass set to 25 u, melted the middle of the stack at 5000 K, held it at 3200 K for 4.5 ps, cooled it to 1400 K in 9 ps and then to 100 K, and relaxed it. r²SCAN in our DFT code at 500 eV (PAW, Γ point, dipole correction) then relaxed it for up to 12 steps, towards 0.12 eV/Å. Atoms tagged 0 stayed where the potentials put them, and those tagged 2 moved as one body. The undoped stacks' and crystalline oxides' values were calculated beforehand in our DFT code, with the same PAW files. A threshold shift is the vacuum step of a blank, which is the same stack with a layer of HfO₂, less this stack's. The learned potential is poor for open 4f shells, so it melted Y in place of Tb, and only the DFT relaxation tells the two apart. There Tb is trivalent, with its 4f electrons held in the core, so their levels are left out of the gap.", "check_against_measurements": "This method missed its check: for six elements, differences between mean shifts were 0.32 V off, where 0.25 was allowed and predicting no change gives 0.44. That supports a large change's direction, and not its size. The other quantities are unchecked. Measured with Sc alone, in other stacks: −0.05 V for a whole film of its oxide, with fixed charge taken out (Adachi et al., ECS Transactions 11(4), 157, 2007). No measured shift was compared for Tb.", "limits": "There is no silicon channel, gate metal or fixed charge, and the layer was put at the interface by hand. The potentials have no explicit long-range electrostatics. PET-MAD's energies favour large dipoles more than r²SCAN's do, so it probably exaggerates differences between layers. The slab's free faces can set its gap. The melt's height is fixed by an assumed volume for each oxide, which the added thickness mostly repeats.", "note": "This is one small glass. Its step scatters from glass to glass by 0.6 to 1.2 V, depending on the layer, so only the mean of many is a prediction. A state's shares are as our DFT code divides it among the atoms, and another division would give other shares.", "caution": "Some of these results are doubtful; see the notes after them.", "zero_of_the_shifts": "The blank only adds HfO₂ to HfO₂, which should shift nothing, yet its vacuum step lies 0.26 ± 0.05 V from that of the stack with no layer, for an unknown cause. So the zero of these shifts is unsure by about that much, and those from the blank were mostly more negative than the measured ones. This layer's mean shift is negative from the blank and positive from the stack with no layer, so the calculation doesn't show which way it moves a threshold.", "threshold_shift_of_all_cells_V": {"mean": -0.254, "standard_error": 0.078, "cells": 127, "mean_from_the_stack_with_no_layer": 0.014}, "r2SCAN": {"vacuum_step_hafnia_less_silica_eV": -1.234, "slab_gap_eV": 4.011, "highest_filled_state_shares": {"O": 0.94, "Si": 0.0, "Hf": 0.04, "Tb": 0.01, "Sc": 0.0}, "lowest_empty_state_shares": {"O": 0.33, "Si": 0.0, "Hf": 0.23, "Tb": 0.03, "Sc": 0.41}, "threshold_shift_V": -0.543, "largest_force_left_eV_per_angstrom": 0.1, "dopants": {"Sc": {"effective_coordination_number": 4.96, "oxygen_bond_angstrom": 2.088, "share_of_its_oxygens_on_Si": 0.45, "share_of_its_oxygens_on_Hf": 0.64}, "Tb": {"effective_coordination_number": 6.04, "oxygen_bond_angstrom": 2.326, "share_of_its_oxygens_on_Si": 0.52, "share_of_its_oxygens_on_Hf": 0.66}}, "Si_O_Si_bridges": 42, "oxygens_on_one_Si": 14, "O_O_bonds": 0}, "structure_from_the_learned_potentials": {"cell_angstrom": [10.5, 10.5, 30.0], "elements": "O O Si O Si Si Si O O O O Si O O O O O O O Si O Si O Si O Si Si O O Si O Si O O O O O Si O O Si O Si Si O O Si O O O O Si Si O O O Si O Si O O O O O O O O Si O Si Si O O O O O Hf O O Hf Hf Hf O O Hf O O O O O Hf O O Hf Hf Hf Hf O O O O O Hf O Hf O O O Hf O O O O O O O Hf Hf Hf Hf Hf O Hf Hf O O O O O O Hf O O Hf O O O Hf O O Hf O O O Tb O O O Tb Tb O Sc O Tb Tb O O O O Tb O O Sc O", "tags": "10101110010010010110101010010010010000111011101000000100111001110110001011212111111121122221121212111121122121122222111111212111111121111221111111111111111111111111", "positions_angstrom": [[3.681, 1.102, 10.186], [4.858, 1.587, 7.933], [4.91, 6.78, 9.843], [4.294, 5.002, 7.011], [0.375, 2.714, 11.731], [3.172, 1.116, 11.722], [4.422, 7.963, 18.418], [9.667, 4.363, 6.416], [8.791, 8.791, 8.559], [1.853, 2.073, 11.651], [9.619, 6.216, 8.079], [8.195, 3.984, 7.036], [4.354, 5.682, 10.928], [8.882, 0.385, 5.464], [7.023, 5.058, 6.68], [10.221, 3.198, 10.35], [2.601, 3.229, 6.2], [4.355, 1.816, 12.557], [7.58, 2.969, 10.978], [2.325, 1.642, 6.3], [2.84, 10.108, 12.253], [7.65, 1.052, 6.31], [9.363, 9.358, 12.46], [9.894, 7.629, 8.815], [6.131, 8.979, 13.392], [5.708, 5.776, 7.268], [1.197, 8.036, 6.54], [9.899, 6.886, 12.951], [0.794, 8.129, 8.137], [0.125, 5.529, 6.985], [5.446, 7.999, 10.802], [8.999, 10.402, 8.565], [2.305, 1.253, 7.904], [1.479, 8.061, 13.414], [0.942, 1.291, 5.558], [7.701, 0.554, 7.862], [5.988, 5.991, 8.856], [3.509, 1.893, 8.81], [7.512, 0.58, 12.234], [7.606, 7.317, 11.88], [4.588, 5.338, 12.534], [0.524, 9.231, 5.687], [6.14, 7.818, 12.262], [10.366, 8.575, 13.582], [0.363, 3.755, 12.95], [8.339, 3.732, 8.633], [2.251, 9.709, 13.745], [3.242, 3.494, 8.82], [4.696, 9.592, 7.376], [5.389, 7.23, 6.606], [7.774, 2.646, 6.257], [4.857, 0.524, 6.675], [4.173, 8.086, 7.284], [8.809, 5.251, 10.954], [3.883, 7.493, 8.778], [3.593, 0.827, 5.691], [8.685, 3.808, 10.209], [5.727, 3.794, 15.97], [9.063, 6.718, 11.553], [1.544, 5.079, 7.645], [6.196, 0.616, 5.777], [9.969, 1.464, 12.337], [0.644, 10.103, 13.947], [9.957, 7.464, 10.416], [0.556, 6.672, 5.919], [9.195, 0.305, 10.122], [5.602, 4.142, 12.872], [10.387, 0.167, 6.044], [2.803, 8.039, 6.423], [2.924, 4.26, 7.415], [9.023, 0.273, 11.722], [10.269, 0.291, 7.655], [2.794, 4.471, 20.18], [8.454, 1.032, 21.736], [6.074, 4.524, 22.712], [5.07, 4.047, 18.683], [1.799, 6.271, 23.689], [4.408, 9.28, 17.392], [0.794, 0.632, 16.422], [1.523, 6.167, 19.808], [5.924, 5.171, 17.304], [0.974, 4.137, 16.873], [5.015, 6.257, 21.276], [8.458, 8.099, 21.732], [9.484, 1.022, 23.467], [2.082, 2.877, 18.22], [0.336, 0.835, 20.108], [6.072, 1.024, 22.719], [8.27, 2.772, 23.813], [3.129, 8.022, 23.65], [6.962, 6.277, 22.094], [5.752, 1.031, 18.645], [1.743, 5.644, 17.988], [1.8, 9.768, 23.692], [4.095, 7.996, 21.83], [6.963, 2.773, 22.094], [1.324, 2.898, 20.046], [8.268, 6.266, 23.809], [7.834, 4.548, 17.707], [2.032, 3.566, 15.333], [3.088, 1.063, 19.916], [9.701, 6.264, 18.666], [9.486, 4.522, 23.454], [1.841, 9.555, 18.018], [4.206, 2.31, 18.608], [3.125, 1.02, 23.64], [0.048, 2.764, 22.75], [3.215, 9.084, 14.972], [6.963, 9.774, 22.097], [8.45, 4.513, 21.735], [2.524, 6.428, 21.797], [8.268, 9.768, 23.82], [0.047, 6.27, 22.753], [0.046, 9.768, 22.762], [6.072, 8.024, 22.721], [0.76, 4.517, 24.527], [4.026, 4.538, 21.772], [4.062, 1.001, 21.824], [7.24, 0.017, 14.238], [8.814, 4.588, 19.641], [2.759, 0.001, 16.482], [4.455, 6.724, 17.346], [9.485, 8.022, 23.462], [8.914, 7.892, 19.691], [3.127, 4.524, 23.639], [0.438, 8.13, 20.112], [7.61, 2.827, 20.104], [2.576, 9.698, 21.787], [8.329, 0.823, 17.733], [4.961, 2.749, 21.205], [6.629, 9.894, 18.097], [5.042, 9.768, 21.262], [0.759, 1.022, 24.536], [8.845, 1.285, 19.684], [2.614, 0.887, 14.485], [8.723, 8.632, 17.774], [7.652, 6.302, 20.145], [1.798, 2.769, 23.687], [0.758, 8.017, 24.534], [7.807, 9.854, 19.947], [1.646, 9.816, 19.899], [0.297, 4.692, 20.442], [8.866, 0.806, 15.063], [2.454, 2.632, 21.841], [5.243, 8.0, 15.423], [5.942, 8.176, 18.975], [3.262, 5.04, 13.374], [5.252, 6.74, 13.148], [4.095, 2.794, 14.699], [7.816, 2.615, 16.362], [6.659, 9.673, 16.006], [9.649, 10.08, 16.494], [0.254, 5.72, 15.713], [8.978, 6.725, 16.509], [1.197, 5.616, 13.806], [9.586, 8.456, 15.064], [3.321, 7.91, 19.658], [6.363, 1.739, 14.4], [6.834, 6.626, 16.043], [0.473, 1.836, 14.593], [3.917, 1.614, 16.723], [9.843, 3.168, 16.059], [6.319, 2.388, 12.318], [9.937, 2.933, 18.966]]}, "structure_after_r2SCAN": {"cell_angstrom": [10.5, 10.5, 30.0], "elements": "O O Si O Si Si Si O O O O Si O O O O O O O Si O Si O Si O Si Si O O Si O Si O O O O O Si O O Si O Si Si O O Si O O O O Si Si O O O Si O Si O O O O O O O O Si O Si Si O O O O O Hf O O Hf Hf Hf O O Hf O O O O O Hf O O Hf Hf Hf Hf O O O O O Hf O Hf O O O Hf O O O O O O O Hf Hf Hf Hf Hf O Hf Hf O O O O O O Hf O O Hf O O O Hf O O Hf O O O Tb O O O Tb Tb O Sc O Tb Tb O O O O Tb O O Sc O", "tags": "10101110010010010110101010010010010000111011101000000100111001110110001011212111111121122221121212111121122121122222111111212111111121111221111111111111111111111111", "positions_angstrom": [[3.718, 1.088, 10.164], [4.858, 1.587, 7.933], [4.922, 6.8, 9.83], [4.294, 5.002, 7.011], [0.45, 2.757, 11.637], [3.209, 1.162, 11.694], [4.366, 8.131, 18.262], [9.667, 4.363, 6.416], [8.791, 8.791, 8.559], [1.962, 2.208, 11.59], [9.619, 6.216, 8.079], [8.195, 3.984, 7.036], [4.322, 5.734, 10.914], [8.882, 0.385, 5.464], [7.023, 5.058, 6.68], [10.296, 3.224, 10.253], [2.601, 3.229, 6.2], [4.422, 1.812, 12.525], [7.708, 2.944, 10.997], [2.325, 1.642, 6.3], [2.765, 10.174, 12.187], [7.65, 1.052, 6.31], [9.468, 9.379, 12.413], [9.894, 7.629, 8.815], [6.184, 9.04, 13.309], [5.708, 5.776, 7.268], [1.197, 8.036, 6.54], [9.94, 6.89, 12.939], [0.794, 8.129, 8.137], [0.125, 5.529, 6.985], [5.511, 8.016, 10.754], [8.999, 10.402, 8.565], [2.305, 1.253, 7.904], [1.499, 8.127, 13.33], [0.942, 1.291, 5.558], [7.701, 0.554, 7.862], [5.988, 5.991, 8.856], [3.509, 1.893, 8.81], [7.601, 0.602, 12.224], [7.649, 7.31, 11.889], [4.638, 5.375, 12.494], [0.524, 9.231, 5.687], [6.189, 7.851, 12.221], [10.385, 8.573, 13.571], [0.363, 3.807, 12.843], [8.339, 3.732, 8.633], [2.225, 9.756, 13.687], [3.242, 3.494, 8.82], [4.696, 9.592, 7.376], [5.389, 7.23, 6.606], [7.774, 2.646, 6.257], [4.857, 0.524, 6.675], [4.173, 8.086, 7.284], [8.856, 5.258, 10.929], [3.883, 7.493, 8.778], [3.593, 0.827, 5.691], [8.75, 3.816, 10.188], [5.652, 3.914, 15.872], [9.104, 6.717, 11.547], [1.544, 5.079, 7.645], [6.196, 0.616, 5.777], [10.106, 1.455, 12.239], [0.641, 10.094, 14.103], [9.986, 7.473, 10.41], [0.556, 6.672, 5.919], [9.22, 0.321, 10.097], [5.692, 4.203, 12.734], [10.387, 0.167, 6.044], [2.803, 8.039, 6.423], [2.924, 4.26, 7.415], [9.095, 0.288, 11.692], [10.269, 0.291, 7.655], [2.716, 4.566, 20.058], [8.418, 1.13, 21.558], [6.03, 4.611, 22.522], [5.022, 4.195, 18.59], [1.756, 6.357, 23.499], [4.264, 9.469, 17.31], [0.827, 1.013, 16.407], [1.407, 6.236, 19.653], [5.868, 5.297, 17.185], [0.863, 4.112, 16.816], [4.968, 6.354, 21.08], [8.4, 8.175, 21.559], [9.441, 1.108, 23.277], [2.121, 2.955, 18.125], [0.361, 0.925, 19.939], [6.029, 1.11, 22.53], [8.227, 2.858, 23.624], [3.085, 8.109, 23.46], [6.918, 6.363, 21.904], [5.886, 1.254, 18.297], [1.683, 5.645, 17.877], [1.756, 9.854, 23.503], [4.046, 8.093, 21.654], [6.919, 2.859, 21.904], [1.299, 3.003, 19.902], [8.225, 6.352, 23.619], [7.784, 4.682, 17.591], [1.941, 3.653, 15.231], [3.15, 1.023, 19.66], [9.742, 6.354, 18.6], [9.442, 4.609, 23.264], [1.495, 9.597, 17.712], [4.236, 2.418, 18.469], [3.081, 1.106, 23.45], [0.004, 2.85, 22.561], [3.213, 9.184, 14.886], [6.919, 9.86, 21.907], [8.376, 4.616, 21.562], [2.478, 6.535, 21.613], [8.224, 9.854, 23.63], [0.003, 6.356, 22.563], [0.003, 9.854, 22.572], [6.028, 8.11, 22.531], [0.716, 4.604, 24.337], [3.995, 4.637, 21.58], [4.016, 1.066, 21.638], [7.301, 0.067, 14.214], [8.771, 4.68, 19.492], [2.704, 0.167, 16.346], [4.402, 6.875, 17.212], [9.441, 8.109, 23.273], [8.912, 7.991, 19.551], [3.083, 4.61, 23.449], [0.413, 8.26, 19.979], [7.632, 2.902, 19.923], [2.533, 9.796, 21.603], [8.445, 0.827, 17.622], [4.921, 2.817, 20.973], [6.678, 10.001, 17.952], [5.016, 9.851, 21.071], [0.715, 1.109, 24.346], [8.891, 1.364, 19.527], [2.58, 0.978, 14.379], [8.686, 8.703, 17.658], [7.601, 6.4, 19.949], [1.755, 2.855, 23.497], [0.714, 8.103, 24.344], [7.788, 9.961, 19.817], [1.665, 9.878, 19.644], [0.23, 4.741, 20.337], [8.923, 0.777, 15.04], [2.425, 2.649, 21.644], [5.196, 8.082, 15.29], [5.888, 8.322, 18.808], [3.35, 5.021, 13.377], [5.27, 6.792, 13.106], [4.043, 2.911, 14.602], [7.734, 2.653, 16.318], [6.58, 9.735, 15.91], [9.9, 10.115, 16.465], [0.229, 5.747, 15.681], [8.931, 6.755, 16.412], [1.23, 5.595, 13.808], [9.568, 8.45, 15.017], [3.243, 8.103, 19.482], [6.472, 1.828, 14.361], [6.782, 6.705, 15.924], [0.403, 1.946, 14.482], [3.89, 1.743, 16.584], [9.703, 3.294, 15.857], [6.383, 2.418, 12.297], [9.949, 3.065, 18.713]]}, "notes_on_the_results": {"known_limit": "Where our DFT code holds a lanthanide's 4f shell in the core, it uses pslibrary's PAW files with an added f projector. That projector was set by agreement with VASP, so a repeat in VASP isn't wholly independent. "}, "run_times": ["melt and quench of 2 cells with the learned potential PET-MAD, 64 runs (164 atoms): 1,965 to 4,419 s each on 4 vCPUs (AMD EPYC, Intel Xeon).", "r²SCAN relaxation in our DFT code, 128 runs (164 atoms): 109 to 863 s each on 16 vCPUs (AMD EPYC, Intel Xeon).", "HSE06 single point in our DFT code, 4 runs (164 atoms): 542 to 845 s each on 16 vCPUs (AMD EPYC, Intel Xeon)."]}